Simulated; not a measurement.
{"series": "Core levels after adsorption of trimethylsilyl compounds, Me3SiX, on bare monoclinic HfO₂(-111)", "what_changes": "the group X", "about": "These values are gathered from the members' own records, and the series may have further members that aren't given here. A pair of members is compared in the methods that have both. The methods disagree on it if two put it in opposite orders, each by more than any stated margin, and it's otherwise too close to tell if one is within that margin. Signs are counted likewise. A percentage is null where the mean size is within the margin. Agreement between methods doesn't show that they're right.", "quantities": [{"quantity": "Si 2p3/2 binding energy from the clean face's vacuum level, in eV", "methods_and_checks": ["Plane-wave PAW DFT in VASP 6.6.1, as the difference of total energies with and without a core hole, corrected on a surface for the hole's periodic images. Each functional takes the same structure, which r²SCAN+rVV10 in our DFT code relaxed, mostly from a learned potential's proposal. Each element's binding energies are tied to one measured line, so the functionals' agreement on their size shows little, and it's their changes between members that test them. The runs have a frozen core, and on our test molecules r²SCAN's 2p shifts of Al, Si, P and S were on average 6 to 7% larger than all-electron PySCF's, by up to 0.6 eV, and some metals' were off by as large a share or more. A small shift whose initial- and final-state parts nearly cancel can be off by a larger one. A member with unlike atoms of an element gives the sort that its note names. Unless the quantity names an element, that atom can be of another element from one member to the next, as the one that binds comes first. Outside metals each face has its own zero, its vacuum level, so a change of binding energy between faces includes that of their potentials, and spectra wouldn't show it as it stands. Members can differ in their site and coverage, and their own records have the known errors."], "members": [{"member": "SiHMe3", "note": "2p3/2 of Si in SiHMe3, bonded to H and 3 C; its sort is unchecked against measurements", "r²SCAN": 106.03, "HSE06": 106.07, "PBEsol": 105.98}, {"member": "SiMe3Cl", "note": "2p3/2 of Si in SiMe3Cl, bonded to 3 C and Cl; its sort is unchecked against measurements", "r²SCAN": 106.85, "HSE06": 106.91, "PBEsol": 106.77}, {"member": "SiMe3(OMe)", "note": "2p3/2 of Si in SiMe3(OMe), bonded to O and 3 C; its sort is unchecked against measurements", "r²SCAN": 106.81, "HSE06": 106.84, "PBEsol": 106.74}, {"member": "SiMe3(NMe2)", "note": "2p3/2 of Si in SiMe3(NMe2), bonded to N and 3 C; its sort is unchecked against measurements", "r²SCAN": 106.24, "HSE06": 106.27, "PBEsol": 106.2}, {"member": "SiMe3(NHSiMe3)", "note": "2p3/2 of Si in SiMe3(NHSiMe3), bonded to N and 3 C; its sort is unchecked against measurements", "r²SCAN": 106.38, "HSE06": 106.42, "PBEsol": 106.32}], "agreement": {"margin": 0.1, "all methods": {"on_each_member's_sign": {"agree": 5, "disagree": 0}, "on_each_pair's_order": {"agree": 9, "disagree": 0, "too_close_to_tell": 1}}, "HSE06 against r²SCAN": {"on_each_member's_sign": {"agree": 5, "disagree": 0}, "on_each_pair's_order": {"agree": 9, "disagree": 0, "too_close_to_tell": 1}, "mean_difference": 0.04, "mean_absolute_difference_as_percent_of_the_mean_size": 0.0, "mean_absolute_difference_in_changes_between_members_as_percent_of_their_mean_size": 3.2}, "PBEsol against r²SCAN": {"on_each_member's_sign": {"agree": 5, "disagree": 0}, "on_each_pair's_order": {"agree": 9, "disagree": 0, "too_close_to_tell": 1}, "mean_difference": -0.06, "mean_absolute_difference_as_percent_of_the_mean_size": 0.1, "mean_absolute_difference_in_changes_between_members_as_percent_of_their_mean_size": 4.5}}}, {"quantity": "shift of the named atom's line from the free molecule's, in eV", "methods_and_checks": ["Plane-wave PAW DFT in VASP 6.6.1, as the difference of total energies with and without a core hole, corrected on a surface for the hole's periodic images. Each functional takes the same structure, which r²SCAN+rVV10 in our DFT code relaxed, mostly from a learned potential's proposal. Each element's binding energies are tied to one measured line, so the functionals' agreement on their size shows little, and it's their changes between members that test them. The runs have a frozen core, and on our test molecules r²SCAN's 2p shifts of Al, Si, P and S were on average 6 to 7% larger than all-electron PySCF's, by up to 0.6 eV, and some metals' were off by as large a share or more. A small shift whose initial- and final-state parts nearly cancel can be off by a larger one. A member with unlike atoms of an element gives the sort that its note names. Unless the quantity names an element, that atom can be of another element from one member to the next, as the one that binds comes first. Outside metals each face has its own zero, its vacuum level, so a change of binding energy between faces includes that of their potentials, and spectra wouldn't show it as it stands. Members can differ in their site and coverage, and their own records have the known errors."], "members": [{"member": "SiHMe3", "note": "2p3/2 of Si in SiHMe3, bonded to H and 3 C; counted from free SiHMe3's Si bonded to H and 3 C; its sort is unchecked against measurements", "r²SCAN": 0.06, "HSE06": 0.09, "PBEsol": -0.02}, {"member": "SiMe3Cl", "note": "2p3/2 of Si in SiMe3Cl, bonded to 3 C and Cl; counted from free SiMe3Cl's Si bonded to 3 C and Cl; its sort is unchecked against measurements", "r²SCAN": -0.06, "HSE06": -0.04, "PBEsol": -0.13}, {"member": "SiMe3(OMe)", "note": "2p3/2 of Si in SiMe3(OMe), bonded to O and 3 C; counted from free SiMe3(OMe)'s Si bonded to O and 3 C; its sort is unchecked against measurements", "r²SCAN": 0.49, "HSE06": 0.5, "PBEsol": 0.43}, {"member": "SiMe3(NMe2)", "note": "2p3/2 of Si in SiMe3(NMe2), bonded to N and 3 C; counted from free SiMe3(NMe2)'s Si bonded to N and 3 C; its sort is unchecked against measurements", "r²SCAN": 0.38, "HSE06": 0.39, "PBEsol": 0.34}, {"member": "SiMe3(NHSiMe3)", "note": "2p3/2 of Si in SiMe3(NHSiMe3), bonded to N and 3 C; counted from free SiMe3(NHSiMe3)'s Si bonded to N and 3 C; its sort is unchecked against measurements", "r²SCAN": 0.49, "HSE06": 0.51, "PBEsol": 0.44}], "agreement": {"margin": 0.1, "all methods": {"on_each_member's_sign": {"agree": 3, "disagree": 0, "too_close_to_tell": 2}, "on_each_pair's_order": {"agree": 7, "disagree": 0, "too_close_to_tell": 3}}, "HSE06 against r²SCAN": {"on_each_member's_sign": {"agree": 3, "disagree": 0, "too_close_to_tell": 2}, "on_each_pair's_order": {"agree": 9, "disagree": 0, "too_close_to_tell": 1}, "mean_difference": 0.018, "mean_absolute_difference_as_percent_of_the_mean_size": 6.1, "mean_absolute_difference_in_changes_between_members_as_percent_of_their_mean_size": 3.3}, "PBEsol against r²SCAN": {"on_each_member's_sign": {"agree": 3, "disagree": 0, "too_close_to_tell": 2}, "on_each_pair's_order": {"agree": 7, "disagree": 0, "too_close_to_tell": 3}, "mean_difference": -0.06, "mean_absolute_difference_as_percent_of_the_mean_size": 20.3, "mean_absolute_difference_in_changes_between_members_as_percent_of_their_mean_size": 6.5}}}, {"quantity": "C 1s binding energy from the clean face's vacuum level, in eV", "methods_and_checks": ["Plane-wave PAW DFT in VASP 6.6.1, as the difference of total energies with and without a core hole, corrected on a surface for the hole's periodic images. Each functional takes the same structure, which r²SCAN+rVV10 in our DFT code relaxed, mostly from a learned potential's proposal. Each element's binding energies are tied to one measured line, so the functionals' agreement on their size shows little, and it's their changes between members that test them. The runs have a frozen core, and on our test molecules r²SCAN's 2p shifts of Al, Si, P and S were on average 6 to 7% larger than all-electron PySCF's, by up to 0.6 eV, and some metals' were off by as large a share or more. A small shift whose initial- and final-state parts nearly cancel can be off by a larger one. A member with unlike atoms of an element gives the sort that its note names. Unless the quantity names an element, that atom can be of another element from one member to the next, as the one that binds comes first. Outside metals each face has its own zero, its vacuum level, so a change of binding energy between faces includes that of their potentials, and spectra wouldn't show it as it stands. Members can differ in their site and coverage, and their own records have the known errors."], "members": [{"member": "SiHMe3", "note": "1s of C in SiHMe3, bonded to 3 H and Si; its sort is unchecked against measurements", "r²SCAN": 289.75, "HSE06": 289.78, "PBEsol": 289.76}, {"member": "SiMe3Cl", "note": "1s of C in SiMe3Cl, bonded to 3 H and Si; its sort is unchecked against measurements", "r²SCAN": 290.23, "HSE06": 290.27, "PBEsol": 290.23}, {"member": "SiMe3(OMe)", "note": "1s of C in SiMe3(OMe), bonded to 3 H and Si; its sort is unchecked against measurements", "r²SCAN": 290.17, "HSE06": 290.21, "PBEsol": 290.19}, {"member": "SiMe3(NMe2)", "note": "1s of C in SiMe3(NMe2), bonded to 3 H and N; the mean of 1 at 290.77 and 1 at 291.03 in r²SCAN; its sort is unchecked against measurements", "r²SCAN": 290.9, "HSE06": 290.93, "PBEsol": 290.84}, {"member": "SiMe3(NHSiMe3)", "note": "1s of C in SiMe3(NHSiMe3), bonded to 3 H and Si; its sort is unchecked against measurements", "r²SCAN": 289.87, "HSE06": 289.9, "PBEsol": 289.88}], "agreement": {"margin": 0.1, "all methods": {"on_each_member's_sign": {"agree": 5, "disagree": 0}, "on_each_pair's_order": {"agree": 9, "disagree": 0, "too_close_to_tell": 1}}, "HSE06 against r²SCAN": {"on_each_member's_sign": {"agree": 5, "disagree": 0}, "on_each_pair's_order": {"agree": 9, "disagree": 0, "too_close_to_tell": 1}, "mean_difference": 0.034, "mean_absolute_difference_as_percent_of_the_mean_size": 0.0, "mean_absolute_difference_in_changes_between_members_as_percent_of_their_mean_size": 1.1}, "PBEsol against r²SCAN": {"on_each_member's_sign": {"agree": 5, "disagree": 0}, "on_each_pair's_order": {"agree": 9, "disagree": 0, "too_close_to_tell": 1}, "mean_difference": -0.004, "mean_absolute_difference_as_percent_of_the_mean_size": 0.0, "mean_absolute_difference_in_changes_between_members_as_percent_of_their_mean_size": 6.4}}}, {"quantity": "shift from the substrate's own line, of a surface atom that the species has changed, in eV", "methods_and_checks": ["Plane-wave PAW DFT in VASP 6.6.1, as the difference of total energies with and without a core hole, corrected on a surface for the hole's periodic images. Each functional takes the same structure, which r²SCAN+rVV10 in our DFT code relaxed, mostly from a learned potential's proposal. Each element's binding energies are tied to one measured line, so the functionals' agreement on their size shows little, and it's their changes between members that test them. The runs have a frozen core, and on our test molecules r²SCAN's 2p shifts of Al, Si, P and S were on average 6 to 7% larger than all-electron PySCF's, by up to 0.6 eV, and some metals' were off by as large a share or more. A small shift whose initial- and final-state parts nearly cancel can be off by a larger one. A member with unlike atoms of an element gives the sort that its note names. Unless the quantity names an element, that atom can be of another element from one member to the next, as the one that binds comes first. Outside metals each face has its own zero, its vacuum level, so a change of binding energy between faces includes that of their potentials, and spectra wouldn't show it as it stands. Members can differ in their site and coverage, and their own records have the known errors."], "members": [{"member": "SiHMe3", "note": "4f7/2 of surface Hf bonded to 6 O and H; its sort is unchecked against measurements", "r²SCAN": 0.05, "HSE06": 0.07, "PBEsol": 0.03}, {"member": "SiMe3Cl", "note": "4f7/2 of surface Hf bonded to 6 O, and to Cl of the species; its sort is unchecked against measurements", "r²SCAN": 0.17, "HSE06": 0.2, "PBEsol": 0.16}, {"member": "SiMe3(OMe)", "note": "4f7/2 of surface Hf bonded to 6 O, and to O of the species; its sort is unchecked against measurements", "r²SCAN": 0.33, "HSE06": 0.36, "PBEsol": 0.31}, {"member": "SiMe3(NMe2)", "note": "4f7/2 of surface Hf bonded to 6 O, and to N of the species; its sort is unchecked against measurements", "r²SCAN": -0.12, "HSE06": -0.1, "PBEsol": -0.11}, {"member": "SiMe3(NHSiMe3)", "note": "4f7/2 of surface Hf bonded to 6 O, and to N of the species; its sort is unchecked against measurements", "r²SCAN": 0.17, "HSE06": 0.19, "PBEsol": 0.14}], "agreement": {"margin": 0.1, "all methods": {"on_each_member's_sign": {"agree": 3, "disagree": 0, "too_close_to_tell": 2}, "on_each_pair's_order": {"agree": 9, "disagree": 0, "too_close_to_tell": 1}}, "HSE06 against r²SCAN": {"on_each_member's_sign": {"agree": 3, "disagree": 0, "too_close_to_tell": 2}, "on_each_pair's_order": {"agree": 9, "disagree": 0, "too_close_to_tell": 1}, "mean_difference": 0.024, "mean_absolute_difference_as_percent_of_the_mean_size": 14.3, "mean_absolute_difference_in_changes_between_members_as_percent_of_their_mean_size": 2.9}, "PBEsol against r²SCAN": {"on_each_member's_sign": {"agree": 4, "disagree": 0, "too_close_to_tell": 1}, "on_each_pair's_order": {"agree": 9, "disagree": 0, "too_close_to_tell": 1}, "mean_difference": -0.014, "mean_absolute_difference_as_percent_of_the_mean_size": 10.7, "mean_absolute_difference_in_changes_between_members_as_percent_of_their_mean_size": 8.8}}}, {"quantity": "N 1s binding energy from the clean face's vacuum level, in eV", "methods_and_checks": ["Plane-wave PAW DFT in VASP 6.6.1, as the difference of total energies with and without a core hole, corrected on a surface for the hole's periodic images. Each functional takes the same structure, which r²SCAN+rVV10 in our DFT code relaxed, mostly from a learned potential's proposal. Each element's binding energies are tied to one measured line, so the functionals' agreement on their size shows little, and it's their changes between members that test them. The runs have a frozen core, and on our test molecules r²SCAN's 2p shifts of Al, Si, P and S were on average 6 to 7% larger than all-electron PySCF's, by up to 0.6 eV, and some metals' were off by as large a share or more. A small shift whose initial- and final-state parts nearly cancel can be off by a larger one. A member with unlike atoms of an element gives the sort that its note names. Unless the quantity names an element, that atom can be of another element from one member to the next, as the one that binds comes first. Outside metals each face has its own zero, its vacuum level, so a change of binding energy between faces includes that of their potentials, and spectra wouldn't show it as it stands. Members can differ in their site and coverage, and their own records have the known errors."], "members": [{"member": "SiMe3(NMe2)", "note": "1s of N in SiMe3(NMe2), bonded to 2 C and Si, and to Hf of the surface; its sort is unchecked against measurements", "r²SCAN": 404.38, "HSE06": 404.45, "PBEsol": 404.5}, {"member": "SiMe3(NHSiMe3)", "note": "1s of N in SiMe3(NHSiMe3), bonded to H and 2 Si, and to Hf of the surface; its sort is unchecked against measurements", "r²SCAN": 403.73, "HSE06": 403.77, "PBEsol": 403.76}], "agreement": {"margin": 0.1, "all methods": {"on_each_member's_sign": {"agree": 2, "disagree": 0}, "on_each_pair's_order": {"agree": 1, "disagree": 0}}, "HSE06 against r²SCAN": {"on_each_member's_sign": {"agree": 2, "disagree": 0}, "on_each_pair's_order": {"agree": 1, "disagree": 0}, "mean_difference": 0.055, "mean_absolute_difference_as_percent_of_the_mean_size": 0.0, "mean_absolute_difference_in_changes_between_members_as_percent_of_their_mean_size": 4.6}, "PBEsol against r²SCAN": {"on_each_member's_sign": {"agree": 2, "disagree": 0}, "on_each_pair's_order": {"agree": 1, "disagree": 0}, "mean_difference": 0.075, "mean_absolute_difference_as_percent_of_the_mean_size": 0.0, "mean_absolute_difference_in_changes_between_members_as_percent_of_their_mean_size": 13.8}}}]}